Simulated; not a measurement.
{"formula": "KAg2IrF8", "space_group": "P2/m", "property": "Bader charges", "method": {"name": "r²SCAN, with Bader's analysis of the density", "program": "our DFT code", "known_error": "In our tests on over 100 crystals, our DFT code's and VASP's mean charges of an element differed by 0.01 e in the median, and by about 0.3 e at most, in perchlorates, where our DFT code's match a calculation with all the electrons."}, "notes": ["Sites are numbered by element in the order of the structure's list, and are given only where an element's atoms differ by 0.05 e or more.", "A Bader charge is not an oxidation state: in a salt it's usually smaller, and in an alloy it also counts how the atoms share the space.", "Our own script averages the atoms' charges, and gives any maximum of the density on a bond between two like atoms of a non-metal or metalloid to those atoms.", "Electrons between the atoms, as in an electride, count as an atom's unless the density has a maximum there.", "The values leave out spin–orbit coupling.", "The remaining notes are on the crystal's structure and ground state.", "Without a U, r²SCAN can turn an insulating oxide or halide with moments into a metal.", "The magnetic orders were compared without spin–orbit coupling, which is strong on Ir, and can change which is lowest.", "r²SCAN can give a metal moments that are too large, or that the real one lacks, and can choose the wrong order."], "values": {"mean_charges_e": {"K": 0.9, "Ag": 1.02, "Ir": 2.2, "F": -0.64}, "charges_of_unlike_sites_e": {"F1": -0.69, "F2": -0.63, "F3": -0.63}, "mean_basin_volumes_Å3": {"K": 18.1, "Ag": 18.5, "Ir": 12.1, "F": 13.7}}, "structure": {"cell": {"a": 4.544, "b": 7.393, "c": 5.38, "beta": 98.87}, "sites": [["K", "1a", 0, 0, 0], ["Ag", "2l", 0.5, 0.2437, 0.5], ["Ir", "1b", 0, 0.5, 0], ["F", "2m", 0.4766, 0, 0.7318], ["F", "2n", 0.3827, 0.5, 0.2324], ["F", "4o", 0.0946, 0.3127, 0.7779]], "relaxed_in": "r²SCAN", "starting_structure": "a calculated one from the Alexandria database"}, "ground_state": {"method": "r²SCAN", "program": "our DFT code", "energy_above_hull_meV_per_atom": 51, "magnetic_order": "ferromagnetic"}, "notes_on_the_results": {"notes": ["The remaining notes are on the crystal's structure and ground state.", "Spin–orbit coupling takes the ground state's density of states at the Fermi level from 0.13 to 0.29 per eV per atom."]}, "run_times": {"this_property": ["Our DFT code, r²SCAN single point with Bader charges (12 atoms, 576 k-points, spin-polarised): 73 s on 16 vCPUs (Intel Xeon)."]}}